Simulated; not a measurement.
{"formula": "LaPdF6", "space_group": "P-1", "property": "altermagnetism and spin splitting", "method": {"name": "r²SCAN", "program": "dft", "known_error": "Its classing of a given order agreed with a second analysis for all 137 antiferromagnets in our tests, so it is as sure as the calculated order and structure."}, "notes": ["These values belong to the calculated collinear order, which may well not be the real one, and another order would have others.", "The remaining notes are on the crystal's structure and ground state.", "r²SCAN can choose the wrong magnetic order, or give one to a crystal that really has none."], "caution": "The crystal's structure or ground state is in some doubt; see the notes after the results.", "values": {"is_altermagnet": false, "largest_spin_moment_within_a_sphere_μB": 0.62}, "structure": {"cell": {"a": 4.288, "b": 4.801, "c": 5.583, "alpha": 80.09, "beta": 73.48, "gamma": 89.87}, "sites": [["La", "1a", 0, 0, 0], ["Pd", "1h", 0.5, 0.5, 0.5], ["F", "2i", 0.1421, 0.6061, 0.772], ["F", "2i", 0.2223, 0.1691, 0.5341], ["F", "2i", 0.4336, 0.7698, 0.1549]], "relaxed_in": "r²SCAN", "starting_structure": "a calculated one from the Alexandria database"}, "ground_state": {"method": "r²SCAN", "program": "dft", "energy_above_hull_meV_per_atom": 75, "magnetic_order": "antiferromagnetic"}, "notes_on_the_results": {"notes": ["In the calculated order, spins are parallel out to 4.80 Å, and opposed in all of the Pd–Pd pairs at 5.58 Å and in all at 6.00 Å. The real crystal's pattern can be another.", "It isn't an altermagnet, since a translation takes one spin's atoms to the other's, which makes the two spins' bands the same at every k-point. None of the orders that were searched is one.", "The remaining notes are on the crystal's structure and ground state.", "The crystal's relaxation moved far from the starting structure.", "Without a U, the gap in r²SCAN of a compound with moments on an open d shell can be several times too narrow."]}}